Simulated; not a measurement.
{"formula": "C9H8AgN5O3S2", "space_group": "P2_1", "property": "spin–orbit splittings at the band edges", "method": {"name": "r²SCAN with spin–orbit coupling", "program": "dft", "known_error": "In our tests on 11 semiconductors with no atom heavier than tellurium, r²SCAN's split-off energies were typically 5% under the measured ones (in Carrier and Wei, arXiv:cond-mat/0403409), while its gaps are usually too narrow, and its spin splittings have had only one test against measurement (Sakano et al., arXiv:1205.3005)."}, "notes": ["The bands, and so the gap, were made self-consistent with spin–orbit coupling, with no atom moved.", "Coordinates of k are in the reciprocal axes of the conventional cell.", "The remaining notes are on the crystal's structure and ground state.", "r²SCAN+rVV10 puts Cu's and Ag's filled d levels too high, so such a compound's gap is typically 0.6 to 1.1 eV too narrow, and can close."], "structure": {"cell": {"a": 7.182, "b": 8.708, "c": 9.999, "beta": 106.31}, "sites": [["Ag", "2a", 0.1482, 0.0006, 0.0346], ["C", "2a", 0.0482, 0.2157, 0.7665], ["C", "2a", 0.0936, 0.4814, 0.2893], ["C", "2a", 0.1073, 0.6704, 0.4605], ["C", "2a", 0.1572, 0.524, 0.428], ["C", "2a", 0.2149, 0.5013, 0.8098], ["C", "2a", 0.3276, 0.6655, 0.0503], ["C", "2a", 0.4345, 0.772, 0.2657], ["C", "2a", 0.4544, 0.0295, 0.7851], ["C", "2a", 0.4527, 0.1431, 0.6875], ["O", "2a", 0.2268, 0.1047, 0.3449], ["O", "2a", 0.3918, 0.1523, 0.1968], ["O", "2a", 0.4709, 0.2634, 0.3992], ["N", "2a", -0.0062, 0.2668, 0.6365], ["N", "2a", 0.0118, 0.075, 0.8091], ["N", "2a", 0.3248, 0.7855, 0.1336], ["N", "2a", 0.3636, 0.1735, 0.3151], ["N", "2a", 0.4356, 0.5402, 0.0832], ["H", "2a", 0.1247, 0.3693, 0.2544], ["H", "2a", 0.1507, 0.7138, 0.5665], ["H", "2a", 0.1113, 0.4929, 0.7067], ["H", "2a", 0.2412, 0.4453, 0.5052], ["H", "2a", 0.3638, 0.5117, 0.8048], ["H", "2a", 0.3696, 0.9251, 0.7583], ["H", "2a", 0.3684, 0.1322, 0.5797], ["H", "2a", 0.4267, 0.8664, 0.3349], ["S", "2a", 0.1545, 0.6738, 0.8869], ["S", "2a", 0.1882, 0.3287, 0.9037]], "relaxed_in": "r²SCAN+rVV10", "starting_structure": "a measured one from the Crystallography Open Database"}, "values": {"r²SCAN_gap_without_the_coupling_eV": 2.83, "r²SCAN_gap_with_the_coupling_eV": 2.81, "valence_top_at": "near k = (0.02, 0, −0.44)", "conduction_bottom_at": "near k = (0.33, 0, −0.33)", "valence_spin_splitting_meV": 5, "valence_spin_splitting_coefficient_α_eV_Å": 0.06, "conduction_spin_splitting_meV": 4}, "ground_state": {"method": "r²SCAN+rVV10", "program": "dft", "energy_above_hull_meV_per_atom": 398, "magnetic_order": "none"}, "notes_on_the_results": {"notes": ["Without the coupling, neither edge is a threefold level that lies clear of the other bands, so no split-off energy is given.", "Spins at the valence edge: the band's two branches lie 5.0 meV apart. The edge lies 0.050 Å⁻¹ from the zone-boundary point k = (0, 0, 0.5), where time reversal makes them meet, and 1.3 meV higher than the band there. Near that point they part by 2αk, with a linear coefficient α of 0.06 eV Å along [2 0 1], under 0.05 roughly along [2 0 −3], and next to nothing at right angles to both. The spins turn the opposite way to k as k goes round the point, in Dresselhaus's pattern. Their component along any one axis makes up at most 89% of their squared length, with each direction of k weighted by its splitting squared. Rashba's pattern makes up 1% of the spins' squared length, with the same weights.", "Spins at the conduction edge: the band's two branches lie 3.6 meV apart. The edge lies 0.160 Å⁻¹ from the zone-boundary point k = (0.5, 0, −0.5), where time reversal makes them meet, and 9.5 meV lower than the band there. That is more than the splitting, so the edge has been moved by something else, and no linear coefficient describes it.", "The remaining notes are on the crystal's structure and ground state.", "Its volume ends 6% smaller than in the measured structure from which it began. The calculation leaves out thermal and zero-point expansion."]}, "run_times": {"this_property": ["r²SCAN single point, 2 runs (56 atoms): 12 s (20 k-points) and 16 s (72 k-points) on 16 vCPUs (AMD EPYC).", "r²SCAN single point with band energies, 3 runs (56 atoms, 20 k-points): from 21 s (bands at 10 k-points) to 50 s (bands at 70 k-points) on 16 vCPUs (AMD EPYC), summing to 1.7 min.", "r²SCAN+SOC single point with band energies (56 atoms, 20 k-points, with a search for the band edges over many further k-points): 3.7 min on 16 vCPUs (AMD EPYC).", "Together these used 94 vCPU-minutes."]}}